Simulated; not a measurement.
{"formula": "Al8SiO14", "space_group": "Pmc2_1", "property": "surface energy and band edges", "of": {"face": "(0 1 3)", "terminations": ["O, with AlO at 0.17 Å, O at 0.33 Å and Al at 0.44 Å beneath it as cut", "O, with O at 0.08 Å and 2 O at 0.26 Å beneath it as cut"]}, "method": {"name": "r²SCAN on a slab", "program": "dft"}, "notes": ["The cut breaks 9.4 Al–O (1.68 to 2.20 Å) bonds per nm², for the two new faces together.", "The slab's two sides differ, so its energy and stress are their means, and any pair of numbers is in the order of the terminations.", "The slab is bare and stoichiometric. A learned potential (PET-OMat) chose its cut.", "The remaining notes are on the crystal's structure and ground state.", "The gap in r²SCAN is typically 20 to 30% too narrow, by our tests."], "caution": "Some of these results are doubtful; see the notes after them.", "structure": {"cell": {"a": 2.938, "b": 7.688, "c": 22.99}, "sites": [["Al", "2a", 0, -0.003, 0], ["Al", "2a", 0, 0.0632, 0.1306], ["Al", "2a", 0, 0.1047, 0.7964], ["Al", "2a", 0, 0.4414, 0.6987], ["Al", "2a", 0, 0.4845, 0.825], ["Al", "2b", 0.5, 0.2684, 0.5858], ["Al", "2b", 0.5, 0.2302, 0.2442], ["Al", "2b", 0.5, 0.2459, 0.9108], ["Si", "2a", 0, 0.3737, 0.0292], ["O", "2a", 0, 0.1611, 0.8708], ["O", "2a", 0, 0.1587, 0.1964], ["O", "2a", 0, 0.2028, 0.5352], ["O", "2a", 0, 0.1802, 0.0597], ["O", "2a", 0, 0.3202, 0.7657], ["O", "2a", 0, 0.3447, 0.6295], ["O", "2a", 0, 0.3165, 0.2896], ["O", "2a", 0, 0.3426, 0.9605], ["O", "2b", 0.5, 0.0059, 0.2797], ["O", "2b", 0.5, 0.0523, 0.6199], ["O", "2b", 0.5, 0.0488, 0.964], ["O", "2b", 0.5, 0.4492, 0.8653], ["O", "2b", 0.5, 0.4409, 0.2008], ["O", "2b", 0.5, 0.4699, 0.0471]], "relaxed_in": "r²SCAN", "starting_structure": "a calculated one from the Materials Project", "slab": {"atoms": 138, "thickness_A": 16.3, "surface_cell": {"a": 2.94, "b": 32.57, "gamma": 90.0}}}, "values": {"mean_surface_energy_J_per_m2": null, "ionisation_energy_eV": null, "electron_affinity_eV": null}, "ground_state": {"method": "r²SCAN", "program": "dft", "energy_above_hull_meV_per_atom": 104, "magnetic_order": "none"}, "notes_on_the_results": {"notes": ["As cut, the slab has an electric field inside, from a polar cut or from charge that passes between its sides, and it wasn't relaxed. Another termination of this face needn't have one. Such a field tilts a slab's levels, and makes its energy depend on its thickness. So its figures are unreliable, and none is given as a value."], "on_the_method": {"known_error": "None applies, since it gives no value."}}, "run_times": {"this_property": ["The learned potential PET-OMat, first guess at the structure, which DFT may not use (46 atoms): 15 s on 4 vCPUs (AMD EPYC).", "The learned potential PET-OMat, screening and relaxations of candidate slabs, 8 runs: from 10 s (at most 128 atoms) to 16 min (at most 200 atoms, 7 faces) on 16 vCPUs, summing to 51 min.", "r²SCAN single point, 24 runs: from 12 s (46 atoms, 35 k-points) to 23 min (230 atoms, 38 k-points, cell with vacuum) on 16 vCPUs (AMD EPYC), summing to 83 min.", "r²SCAN single point, 2 runs (46 atoms, 28 k-points): 38 to 40 s each on 4 vCPUs (AMD EPYC).", "r²SCAN single point, 2 runs: 6 s (46 atoms, 513 k-points) and 8 s (92 atoms, 240 k-points) on one H100 GPU.", "r²SCAN single point (46 atoms, 418 k-points): 8.0 min on 4 vCPUs (Intel Xeon Platinum 8488C).", "r²SCAN relaxation in a fixed cell, 3 runs (cell with vacuum): from 38 s (92 atoms, 6 k-points, 5 steps) to 9.8 min (138 atoms, 26 k-points, 19 steps) on 16 vCPUs (AMD EPYC), summing to 12 min.", "r²SCAN single point with band energies (138 atoms, 57 k-points, bands at 19 k-points, cell with vacuum): 4.9 min on 16 vCPUs (AMD EPYC).", "r²SCAN single point with band energies (46 atoms, 21 k-points, bands at 1 k-point): 25 s on 4 vCPUs (AMD EPYC).", "HSE06 single point (46 atoms, 21 k-points): 29 s on 16 vCPUs (AMD EPYC).", "Together these used 41 vCPU-hours and 14 s of an H100.", "These runs were for 8 cuts of its faces together."]}}